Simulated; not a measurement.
{"formula": "La2Cu0.75Pd0.25O4", "space_group": "I4/mmm", "property": "random alloy", "of": {"alloy": "La2Cu1-xPdxO4", "x": 0.25}, "method": {"name": "r²SCAN on a special quasirandom cell of 112 atoms, at 0 K and without the entropy of mixing; the gap is HSE06's without spin–orbit coupling, from that cell's highest filled level to its lowest empty one", "program": "The DFT code, and icet 4.0 for the arrangement", "known_error": "In our tests on nine magnetic oxides of copper, HSE06's gap was always wider than the measured one, by 1.4 eV on average."}, "notes": ["The gap is that of one small arrangement, whose outermost levels may lie on a few atoms, so it can differ in a larger cell.", "In our tests two codes' mixing energies differed by up to 1.3 meV per atom, which here would be 0.05 eV in the interaction parameter.", "Without a U, r²SCAN's gap in a compound with moments on an open d shell can be several times too narrow, or missing.", "HSE06 can hold up the moments of an open d shell, and open a false gap in a compound that is really a metal, or make a real gap far too wide.", "r²SCAN can choose the wrong magnetic order for an end member, or give one to a crystal that really has none.", "The cell holds only 4 Pd atoms, so it is a rough stand-in for a random alloy.", "The distances are means over each shared site's 4 nearest atoms.", "r²SCAN binds monovalent Cu in oxides too weakly against divalent Cu and the metal, by about 0.1 eV for each Cu atom in our test against measurement. So it makes Cu₂O unstable against CuO and Cu, though the real one is stable."], "structure": {"cell": {"a": 4.008, "c": 12.63}, "sites": [["La", "4e", 0, 0, 0.351], [{"Cu": 0.75, "Pd": 0.25}, "2a", 0, 0, 0], ["O", "4c", 0, 0.5, 0], ["O", "4d", 0, 0.5, 0.25]], "relaxed_in": "r²SCAN", "starting_structure": "one between the relaxed La2CuO4 and La2PdO4, both begun in the structure of La2CuO4, which is a calculated one from the Materials Project"}, "values": {"band_gap_eV": 2.23, "mixing_energy_meV_per_atom": -3.1, "interaction_parameter_eV_per_shared_site": -0.114, "formation_energy_eV_per_atom": -2.863, "net_spin_moment_μB_per_atom": 0.0, "mean_sizes_of_spin_moments_in_atomic_spheres_μB": {"Cu": 0.48}, "density_g_per_cm3": 6.81, "volume_Å3_per_atom": 14.49, "volume_above_vegards_law_percent": 0.0, "mean_nearest_neighbour_distances_Å": {"Cu–O": 1.99, "Pd–O": 2.06}}, "ground_state": {"method": "r²SCAN", "program": "dft", "energy_above_hull_meV_per_atom": 8}, "notes_on_the_results": {"notes": ["By a learned potential, La2PdO4 would distort in this structure and gain 24 meV per atom. Its energy and volume leave that out, while the alloy's cell was free to distort, so the mixing energy may be too low, and the departure from Vegard's law may be the distortion's.", "Among measured and predicted phases the hull is of La2CuO4 (I4/mmm), La4CuO7 (C2/m) and La2Pd2O5 (P4_2/m), and lies 11 meV per atom below the end members in this structure, from which the mixing energy is taken.", "The cell's spins were started in the antiferromagnetic order that was found for La2CuO4. No other start was tried, so a lower state may exist, and a real alloy's spins may be disordered. The mixing energy is taken from each end member's own lowest state, which for La2PdO4 has no moments.", "The structure is the supercell's average, in La2CuO4's symmetry, and the atoms lie up to 0.18 Å from its sites. A learned potential took the relaxation's first steps, and DFT finished it.", "The formation energy is relative to double hcp La, fcc Cu, fcc Pd (ferromagnetic in r²SCAN, unlike the real metal; the moments lower that metal by about 10 meV per Pd atom) and O₂ molecules."]}, "run_times": {"this_property": ["r²SCAN single point, 8 runs: from 5 s (7 atoms, 288 k-points, light settings) to 14 s (14 atoms, 144 k-points, spin-polarised, light settings) on 4 vCPUs (AMD EPYC), summing to 68 s.", "r²SCAN single point, 2 runs (14 atoms, spin-polarised): 7 s (144 k-points, light settings) and 9 s (200 k-points) on 16 vCPUs (AMD EPYC).", "r²SCAN relaxation, 2 runs (7 atoms, 400 k-points): 9 s (4 steps) and 10 s (6 steps) on 4 vCPUs (AMD EPYC).", "r²SCAN relaxation, 2 runs (spin-polarised): 7 s (7 atoms, 400 k-points, 6 steps) and 11 s (14 atoms, 200 k-points, 4 steps) on 16 vCPUs (AMD EPYC).", "r²SCAN single point with band energies, 3 runs (14 atoms, 200 k-points, spin-polarised): from 13 s (bands at 51 k-points) to 16 s (bands at 128 k-points) on 16 vCPUs (AMD EPYC), summing to 44 s.", "The learned potential PET-MAD, first guess at the structure, which DFT may not use (7 atoms): 11 s on 4 vCPUs (AMD EPYC).", "r²SCAN single point, 9 runs: from 5 s (7 atoms, 256 k-points, light settings) to 17 s (14 atoms, 128 k-points, spin-polarised, light settings) on 4 vCPUs (AMD EPYC), summing to 86 s.", "r²SCAN single point (14 atoms, 144 k-points, spin-polarised, light settings): 10 s on 16 vCPUs (AMD EPYC).", "r²SCAN single point (112 atoms, 60 k-points, spin-polarised): 8.8 min on 32 vCPUs (AMD EPYC).", "r²SCAN relaxation, 3 runs (spin-polarised, 6 steps): from 9 s (7 atoms, 400 k-points) to 14 min (112 atoms, 36 k-points) on 16 vCPUs (AMD EPYC), summing to 14 min.", "r²SCAN single point with band energies (7 atoms, 400 k-points, bands at 184 k-points): 13 s on 4 vCPUs (AMD EPYC).", "r²SCAN single point with band energies, 3 runs (112 atoms, 60 k-points, spin-polarised): from 11 min (bands at 30 k-points) to 14 min (bands at 68 k-points) on 32 vCPUs (AMD EPYC), summing to 37 min.", "The learned potential PET-OMat, relaxations of the shaken end members, with the choice of their supercell (112 atoms): 1.7 min on 4 vCPUs (Intel Xeon).", "icet and the learned potential PET-OMat, search for a special quasirandom structure, and its relaxation to start DFT from (112 atoms): 77 s on 4 vCPUs (Intel Xeon).", "HSE06 single point with band energies (112 atoms, 4 k-points, bands at 3 k-points, spin-polarised): 7.6 min on 32 vCPUs (AMD EPYC).", "Together these used 33 vCPU-hours.", "Its runs, timed or not, include those on its pure end members."]}}